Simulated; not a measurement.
{"formula": "Zr2NbGa", "space_group": "P4/mmm", "property": "optical response and colour of a metal", "method": {"name": "r²SCAN", "program": "dft", "known_error": "In our tests on 21 metals, its reflectance near 633 nm missed the measured one by 4 percentage points in the median, but by 19 to 28 in copper, TiN and AuAl₂, and in an earlier test by 38 in VN."}, "notes": ["The spectrum is that of independent particles, without local fields or spin–orbit coupling. The free electrons' damping isn't calculated, but taken as 0.1 eV. The transitions between bands are smeared by 0.1 eV, and their lifetimes, which would smooth peaks and dips, are left out.", "A reflectance is a flat surface's at normal incidence, and the colour is that of its mirror reflection in daylight. They and ε are means over polarisations. The film is free-standing and has that mean ε, and the sunlight is AM1.5G. The sphere is far smaller than the wavelength, and a value for a range is a mean over photon energy. The dip is the lowest clear local minimum from 390 to 750 nm, and its place is only rough.", "The lowest plasmon is taken as the first energy at which ε₁ rises through zero with an ε₂ under 2, or under 5 if that zero is sharp. The strongest peak of energy loss can lie far higher. Over 8 eV ε₁ often grazes zero, so the plasmon can be many eV wide, and another zero could have counted. Its energy hasn't been tested against measurement."], "values": {"unscreened_plasma_energy_of_free_electrons_eV": 4.56, "least_unscreened_plasma_energy_over_polarisations_eV": 3.11, "polarisation_of_plasmon_and_onset": "across c", "lowest_plasmon_eV": 17.39, "interband_onset_eV": null, "reflectance_percent": {"450 nm": 55, "550 nm": 50, "633 nm": 54, "650 nm": 54}, "permittivity_at_633_nm": {"ε1": 1.2, "ε2": 22}, "dip_in_reflectance": {"wavelength_nm": 550, "reflectance_percent": 50}, "interband_ε2": {"0.5 eV": 66, "0.75 eV": 43, "1 eV": 27, "1.25 eV": 24, "1.5 eV": 23, "2 eV": 21, "3 eV": 20, "5 eV": 9.8}, "colour_CIELAB": {"L*": 77, "a*": 3, "b*": -3, "C*": 5}, "sunlight_absorbed_by_an_opaque_piece_percent": 41, "daylight_through_a_10_nm_film_percent": 22, "width_of_hyperbolic_range_eV": 0.0, "absorption_of_a_small_sphere_in_water_um2_per_um3": {"400 to 700 nm": 12, "700 to 1350 nm": 5.5}, "mean_interband_ε2_from_800_to_2500_nm": 33}, "structure": {"cell": {"a": 3.502, "c": 6.385}, "sites": [["Zr", "2g", 0, 0, 0.2522], ["Nb", "1c", 0.5, 0.5, 0], ["Ga", "1d", 0.5, 0.5, 0.5]], "relaxed_in": "r²SCAN", "starting_structure": "a calculated one from the Alexandria database"}, "ground_state": {"method": "r²SCAN", "program": "dft", "energy_above_hull_meV_per_atom": 106, "magnetic_order": "none"}, "notes_on_the_results": {"notes": ["The free electrons' plasma energy is 4.56 eV (5.1 across c and 3.1 along c). The plasmon is given for light polarised across c, where the crystal conducts best. That polarisation's ε₁ first rises through zero at 1.60 eV, but with an ε₂ of 19 that is too damped to count as a plasmon. The lowest zero that is sharp, or has little loss, is the plasmon at 17.39 eV.", "For light polarised across c, the ε₂ of the transitions between bands is already over 1 at 0.3 eV, the lowest energy that is looked at, so no onset is given. A clear window, in which it stays under 1 just above the plasmon, is looked for only where the plasmon lies under 5 eV.", "The absorption of a small sphere of it in water has no strong, clear peak between 0.5 and 5 eV, but rises to 53 μm² per μm³ by 5 eV. The sphere's plasmon needs ε₁ near −3.5 and a small ε₂.", "From 1.05 eV to 1.59 eV, ε₁ is negative for one polarisation and positive for another, and that is the widest of several such stretches. But to count as hyperbolic it has to be larger in size than ε₂ in both, and no such range is 0.05 eV wide. Within that stretch it comes nearest at 1.19 eV, where ε is −11 + 26i across c and 9.8 + 23i along c."]}, "run_times": {"this_property": ["r²SCAN single point with independent-particle optics (4 atoms, 720 k-points, 180-point k-mesh for the optics, 65 bands, k·p interpolation between the k-points): 22 s on 4 vCPUs (AMD EPYC)."]}}